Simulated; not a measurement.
{"formula": "La4MgAl2", "space_group": "R-3m", "property": "plasma frequency and Fermi velocity", "method": {"name": "r²SCAN", "program": "The DFT code and BoltzTraP2 26.3.1", "known_error": "In our tests on 28 metals, its plasma frequencies missed the measured ones by 13% in the median and were mostly too high, most of all in the magnets Fe and FeSn, at 1.7 and 2.6 times the measured."}, "notes": ["BoltzTraP2 interpolated the bands from 132 irreducible k-points. The sums over the Fermi surface are at 300 K, without spin–orbit coupling. The plasma frequency is Drude's, unscreened. All electrons are taken to have one mean free path λ, which isn't calculated. Correlations that make electrons heavier are left out."], "structure": {"cell": {"a": 5.379, "c": 25.98}, "sites": [["La", "6c", 0, 0, 0.1332], ["La", "6c", 0, 0, 0.3853], ["Mg", "3a", 0, 0, 0], ["Al", "6c", 0, 0, 0.257]], "relaxed_in": "r²SCAN", "starting_structure": "a calculated one from the Alexandria database"}, "values": {"plasma_frequency_eV": 2.64, "rms_fermi_velocity_1e5_m_per_s": 2.91, "resistivity_times_mean_free_path_1e-16_ohm_m2": 21.9, "lowest_plasma_frequency_eV": 2.51, "highest_plasma_frequency_eV": 2.7, "resistivity_times_mean_free_path_along_best_axis_1e-16_ohm_m2": 20.9, "resistivity_times_mean_free_path_along_worst_axis_1e-16_ohm_m2": 24.0}, "ground_state": {"method": "r²SCAN", "program": "dft", "energy_above_hull_meV_per_atom": 72, "magnetic_order": "none"}, "notes_on_the_results": {"notes": ["The plasma frequency is 2.70 eV in the ab plane and 2.51 along c, with a root mean square of 2.64. On their own k-mesh, these sums have 0.98 states per eV and atom at the Fermi level.", "The resistivity times λ is 20.9 × 10⁻¹⁶ Ω m² in the ab plane and 24.0 along c, with a harmonic mean of 21.9."]}, "run_times": {"this_property": ["r²SCAN single point with band energies (7 atoms, 242 k-points, bands at 48 k-points): 8 s on 4 vCPUs (AMD EPYC).", "r²SCAN single point with band energies, 2 runs (7 atoms, 242 k-points): 7 s (bands at 132 k-points) and 16 s (bands at 320 k-points) on 16 vCPUs (AMD EPYC).", "BoltzTraP2, band interpolation and Boltzmann transport, 2 runs (7 atoms, 6 bands): 3 s (48 irreducible k-points) and 4 s (132 irreducible k-points) on 4 vCPUs (AMD EPYC).", "Together these used 7.1 vCPU-minutes."]}}